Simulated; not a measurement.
{"formula": "Sr4Fe4O11", "space_group": "Pnnm", "property": "Bader charges", "method": {"name": "r²SCAN+U (U = 2.5 eV on Fe), with Bader's analysis of the density", "program": "our DFT code", "known_error": "In our tests on over 100 crystals, our DFT code's and VASP's mean charges of an element differed by 0.01 e in the median, and by about 0.3 e at most, in perchlorates, where our DFT code's match a calculation with all the electrons."}, "notes": ["Sites are numbered by element in the order of the structure's list, and are given only where an element's atoms differ by 0.05 e or more.", "A Bader charge is not an oxidation state: in a salt it's usually smaller, and in an alloy it also counts how the atoms share the space.", "Our own script averages the atoms' charges, and gives any maximum of the density on a bond between two like atoms of a non-metal or metalloid to those atoms.", "The remaining notes are on the crystal's structure and ground state.", "In our tests on oxides, the gap in r²SCAN with a U missed measured ones by 0.5 eV on average, and was about as often too wide as too narrow.", "r²SCAN+U can choose the wrong magnetic order, or give one to a crystal that really has none."], "caution": "The crystal's structure or ground state is in some doubt; see the notes after the results.", "structure": {"cell": {"a": 5.489, "b": 10.944, "c": 7.765}, "sites": [["Sr", "8h", 0.2354, 0.1274, 0.2574], ["Fe", "4g", 0.2395, 0.8672, 0], ["Fe", "4g", 0.2419, 0.3765, 0], ["O", "2a", 0, 0, 0], ["O", "2b", 0, 0, 0.5], ["O", "2c", 0, 0.5, 0], ["O", "4g", -0.0097, 0.2571, 0], ["O", "4g", 0.4768, 0.2404, 0], ["O", "8h", 0.2281, 0.3872, 0.2604]], "relaxed_in": "r²SCAN+U (U = 2.5 eV on Fe)", "starting_structure": "a calculated one from the Materials Project"}, "values": {"mean_charges_e": {"Sr": 1.62, "Fe": 1.87, "O": -1.27}, "charges_of_unlike_sites_e": {"Fe1": 1.81, "Fe2": 1.94, "O1": -1.26, "O2": -1.28, "O3": -1.16, "O4": -1.27, "O5": -1.31, "O6": -1.28}, "mean_basin_volumes_Å3": {"Sr": 15.7, "Fe": 7.9, "O": 12.6}}, "ground_state": {"method": "r²SCAN+U", "program": "our DFT code", "energy_above_hull_meV_per_atom": 26, "magnetic_order": "antiferromagnetic"}, "notes_on_the_results": {"notes": ["The remaining notes are on the crystal's structure and ground state.", "The crystal lies 26 meV per atom above another structure of this formula, a measured one (COD 1521171) in space group Cmmm."]}, "run_times": {"this_property": ["Our DFT code, r²SCAN+U single point with Bader charges (38 atoms, 96 k-points, spin-polarised): 1.7 min on 16 vCPUs (Intel Xeon)."]}}